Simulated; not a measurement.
{"formula": "NaNO3", "space_group": "R-3c", "property": "effective masses", "method": {"name": "r²SCAN without spin–orbit coupling or phonons, as the bare bands' conductivity masses, averaged over each edge's carriers at 300 K", "program": "The DFT code and BoltzTraP2 26.3.1", "known_error": "We have no test on bands as narrow as its holes', whose masses depend strongly on the functional, and whose real carriers often hop as small polarons, while in our tests the electrons' masses of 12 semiconductors were 8% off HSE06's."}, "notes": ["A carrier's mass is the harmonic mean over directions.", "The distance to the next band is the least at one k-point, among the states within 0.1 eV of the edge.", "Values are capped at 50 mₑ. A heavier mass is only rough, and the interpolation's noise can make it far too light.", "Coordinates of k are in the reciprocal axes of the conventional cell.", "The remaining notes are on the crystal's structure and ground state.", "The gap in r²SCAN is typically 20 to 30% too narrow, by our tests."], "structure": {"cell": {"a": 5.075, "c": 16.39}, "sites": [["Na", "6b", 0, 0, 0], ["N", "6a", 0, 0, 0.25], ["O", "18e", 0.2466, 0, 0.25]], "relaxed_in": "r²SCAN", "starting_structure": "a measured one from the Crystallography Open Database"}, "values": {"electron_mass_mₑ": 2.6, "electron_masses_by_direction_mₑ": {"in the ab plane": 1.9, "along c": 7.0}, "electron_density_of_states_mass_mₑ": 3.0, "effective_density_of_conduction_states_at_300_K_per_cm3": 1.3e+20, "conduction_bottom_at": "Γ", "distance_to_the_next_conduction_band_eV": 0.28, "hole_mass_mₑ": 8.6, "hole_masses_by_direction_mₑ": {"in the ab plane": 5.8, "along c": "over 50"}, "hole_density_of_states_mass_mₑ": 31, "effective_density_of_valence_states_at_300_K_per_cm3": 4.4e+21, "valence_top_at": "near k = (0.33, 0.33, 0)", "distance_to_the_next_valence_band_eV": 0.0}, "ground_state": {"method": "r²SCAN", "program": "dft", "energy_above_hull_meV_per_atom": 0, "magnetic_order": "none"}, "notes_on_the_results": {"notes": ["Holes, whose edge lies at a point near k = (0.33, 0.33, 0): 5.79 mₑ in the ab plane and 410 along c, with a harmonic mean of 8.62. Their density-of-states mass, with all bands and valleys, is 31.3 mₑ. Two bands meet at the edge."]}, "run_times": {"this_property": ["r²SCAN single point with band energies, 3 runs (10 atoms, 108 k-points): from 7 s (bands at 1 k-point) to 8 s (bands at 23 k-points) on 4 vCPUs (AMD EPYC), summing to 23 s.", "r²SCAN single point with band energies, 3 runs (10 atoms, 108 k-points): from 7 s (bands at 320 k-points) to 8 s (bands at 279 k-points) on 16 vCPUs (AMD EPYC), summing to 22 s.", "BoltzTraP2, band interpolation and Boltzmann transport (10 atoms, 4 bands, 317 irreducible k-points): 6 s on 4 vCPUs (Intel Xeon).", "Together these used 7.8 vCPU-minutes."]}}